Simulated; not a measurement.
{"material": "amorphous SiO₂/largely crystalline HfO₂ with an oxide layer of 50% Sc and 50% V", "family": "dipole layers between amorphous silica and largely crystalline hafnia", "design": {"dopant": "Sc", "codopant": "V", "share": 50}, "added_cations_1e14_per_cm2": {"Sc": 3.63, "V": 3.63}, "method": "Learned potentials made this structure. NEP89 quenched the two films, and PET-MAD relaxed them, and then, with every mass set to 25 u, melted the middle of the stack at 5000 K, held it at 3200 K for 4.5 ps, cooled it to 1400 K in 9 ps and then to 100 K, and relaxed it. r²SCAN at 500 eV (PAW, Γ point, dipole correction) then relaxed it for up to 12 steps, towards 0.12 eV/Å. Atoms tagged 0 stayed where the potentials put them, and those tagged 2 moved as one body. The undoped stacks' and crystalline oxides' values were calculated beforehand in the DFT code, with the same PAW files. A threshold shift is the vacuum step of a blank, which is the same stack with a layer of HfO₂, less this stack's.", "check_against_measurements": "This method missed its check: for six elements, differences between mean shifts were 0.32 V off, where 0.25 was allowed and predicting no change gives 0.44. That supports a large change's direction, and not its size. The other quantities are unchecked. Measured with Sc alone, in other stacks: −0.05 V for a whole film of its oxide, with fixed charge taken out (Adachi et al., ECS Transactions 11(4), 157, 2007). No measured shift was compared for V.", "limits": "There is no silicon channel, gate metal or fixed charge, and the layer was put at the interface by hand. The potentials have no explicit long-range electrostatics. PET-MAD's energies favour large dipoles more than r²SCAN's do, so it probably exaggerates differences between layers. The slab's free faces can set its gap. The melt's height is fixed by an assumed volume for each oxide, which the added thickness mostly repeats.", "note": "This is one small glass. Its step scatters from glass to glass by 0.6 to 1.2 V, depending on the layer, so only the mean of many is a prediction. A state's shares are as the DFT code divides it among the atoms, and another division would give other shares.", "zero_of_the_shifts": "The blank only adds HfO₂ to HfO₂, which should shift nothing, yet its vacuum step lies 0.26 ± 0.05 V from that of the stack with no layer, for an unknown cause. So the zero of these shifts is unsure by about that much, and those from the blank were mostly more negative than the measured ones. This layer's mean shift is negative from the blank and positive from the stack with no layer, so the calculation doesn't show which way it moves a threshold.", "threshold_shift_of_all_cells_V": {"mean": -0.174, "standard_error": 0.071, "cells": 126, "mean_from_the_stack_with_no_layer": 0.092}, "r2SCAN": {"vacuum_step_hafnia_less_silica_eV": -1.579, "slab_gap_eV": 2.173, "highest_filled_state_shares": {"O": 0.94, "Si": 0.01, "Hf": 0.03, "Sc": 0.02, "V": 0.0}, "lowest_empty_state_shares": {"O": 0.27, "Si": 0.0, "Hf": 0.02, "Sc": 0.0, "V": 0.71}, "threshold_shift_V": -0.42, "largest_force_left_eV_per_angstrom": 1.175, "dopants": {"Sc": {"effective_coordination_number": 4.32, "oxygen_bond_angstrom": 2.035, "share_of_its_oxygens_on_Si": 0.5, "share_of_its_oxygens_on_Hf": 0.21}, "V": {"effective_coordination_number": 3.67, "oxygen_bond_angstrom": 1.704, "share_of_its_oxygens_on_Si": 0.29, "share_of_its_oxygens_on_Hf": 0.43}}, "Si_O_Si_bridges": 43, "oxygens_on_one_Si": 10, "O_O_bonds": 0}, "HSE06_on_that_structure": {"vacuum_step_hafnia_less_silica_eV": -1.667, "slab_gap_eV": 3.309}, "structure_from_the_learned_potentials": {"cell_angstrom": [10.5, 10.5, 29.0], "elements": "O O O O Si O O Si O O O Si O O Si O O Si O O O O O O O O O O Si O Si O Si O O Si O Si O O O O Si O Si O O Si O O Si Si Si O O Si O O O O O Si Si O Si Si O Si Si Si O O O O O O O O O O O Hf Hf O Hf Hf O O O O O O O O O O O O O Hf O Hf O Hf O O O Hf O O O O Hf O O O O O Hf O Hf O Hf Hf Hf Hf Hf Hf Hf Hf O O O Hf Hf O O Hf O O O Hf O Hf O O O Sc O O O O V O O O V Sc Sc O V O O O V O Sc O", "tags": "101111010100111100110011010010011000100010010101010101110000000101001001112111112221212111222121222222121211122211112212112111112122122222221112111111111111111111111111", "positions_angstrom": [[2.04, 9.759, 12.786], [8.316, 8.392, 5.273], [6.257, 2.004, 14.834], [0.783, 4.666, 11.876], [3.27, 10.065, 13.848], [6.164, 6.214, 13.917], [6.318, 6.711, 5.094], [5.447, 1.832, 13.359], [1.421, 1.264, 5.348], [5.587, 8.186, 9.551], [6.534, 1.057, 5.773], [5.37, 5.598, 5.786], [3.603, 9.702, 9.889], [4.321, 5.762, 9.71], [8.554, 8.824, 11.459], [9.786, 2.456, 11.95], [9.181, 1.003, 5.414], [1.27, 0.757, 8.645], [7.855, 10.141, 12.064], [8.399, 1.314, 10.186], [0.269, 9.429, 5.549], [5.67, 9.144, 5.581], [7.88, 7.621, 12.321], [3.131, 7.637, 8.317], [2.613, 5.385, 7.389], [6.56, 5.934, 10.989], [7.86, 4.992, 7.95], [8.038, 2.604, 7.131], [5.303, 6.852, 10.445], [3.978, 0.631, 5.549], [2.709, 4.539, 6.005], [9.495, 6.073, 9.958], [2.444, 8.612, 9.439], [3.137, 3.019, 6.302], [5.168, 0.045, 7.846], [8.206, 8.943, 8.173], [1.265, 9.682, 9.091], [0.126, 0.5, 5.932], [1.202, 4.577, 5.412], [2.591, 0.856, 7.718], [2.465, 0.468, 15.056], [9.595, 8.329, 7.594], [6.825, 8.054, 5.855], [5.009, 7.402, 11.997], [2.78, 1.459, 6.217], [6.014, 0.218, 10.226], [8.992, 4.563, 5.611], [6.53, 6.719, 12.458], [10.44, 6.802, 5.62], [6.564, 1.844, 12.193], [10.389, 5.257, 6.093], [0.826, 8.695, 13.131], [3.793, 6.082, 8.23], [10.139, 8.804, 11.912], [9.432, 3.531, 9.516], [7.197, 0.789, 11.141], [3.939, 5.173, 5.117], [8.042, 10.459, 7.608], [7.034, 8.044, 7.484], [0.086, 0.824, 7.544], [4.993, 6.322, 7.186], [9.786, 8.22, 5.979], [7.77, 4.099, 6.601], [8.339, 8.853, 9.821], [9.235, 4.966, 8.82], [5.099, 9.761, 9.313], [6.305, 4.276, 5.942], [5.329, 0.082, 6.223], [9.734, 2.218, 10.326], [7.97, 1.132, 6.496], [10.423, 5.112, 7.728], [1.924, 7.578, 10.532], [1.798, 3.532, 19.925], [8.392, 6.412, 16.151], [5.693, 7.032, 23.852], [4.644, 7.014, 20.2], [7.127, 3.458, 20.06], [9.798, 10.447, 20.151], [2.998, 3.558, 16.392], [7.319, 5.286, 18.285], [8.456, 1.781, 22.089], [1.736, 8.778, 23.478], [4.322, 0.029, 22.379], [4.462, 8.825, 18.359], [9.569, 3.531, 22.379], [5.961, 5.267, 19.808], [5.734, 5.276, 21.896], [4.555, 3.485, 20.226], [7.383, 8.695, 18.116], [7.126, 7.07, 20.009], [8.135, 7.027, 23.904], [2.883, 0.028, 23.902], [3.206, 5.279, 22.09], [1.975, 1.694, 18.249], [0.442, 7.031, 23.85], [6.773, 2.459, 17.738], [5.693, 3.528, 23.854], [0.485, 8.777, 21.893], [2.883, 3.528, 23.906], [1.735, 5.278, 23.478], [8.134, 0.028, 23.902], [6.988, 8.778, 23.479], [3.002, 5.222, 14.287], [1.736, 1.776, 23.478], [9.846, 3.588, 20.257], [0.484, 5.279, 21.892], [7.105, 0.206, 19.527], [0.623, 8.752, 19.814], [4.58, 5.184, 18.357], [3.206, 1.78, 22.09], [8.458, 8.778, 22.089], [8.455, 5.28, 22.088], [8.55, 3.655, 18.629], [4.462, 1.704, 18.298], [10.499, 0.35, 16.653], [1.842, 10.397, 19.999], [8.134, 3.53, 23.906], [5.734, 1.77, 21.896], [3.527, 6.931, 18.397], [0.483, 1.77, 21.894], [3.23, 3.442, 18.442], [4.62, 0.048, 20.263], [6.986, 1.777, 23.48], [5.999, 8.817, 19.706], [3.275, 0.075, 18.623], [0.743, 5.317, 19.756], [0.601, 1.775, 19.747], [8.492, 6.982, 18.491], [4.32, 3.53, 22.382], [5.87, 1.828, 19.772], [2.883, 7.028, 23.904], [5.734, 8.776, 21.896], [1.904, 7.214, 19.666], [9.572, 0.03, 22.377], [6.986, 5.278, 23.48], [3.206, 8.779, 22.089], [0.443, 3.53, 23.848], [4.321, 7.03, 22.379], [5.693, 0.03, 23.852], [0.442, 0.029, 23.85], [9.471, 1.825, 18.47], [8.724, 10.331, 18.267], [9.836, 7.023, 20.227], [9.572, 7.029, 22.377], [0.92, 3.066, 14.035], [1.072, 7.133, 13.115], [0.199, 5.324, 15.74], [2.177, 5.408, 16.095], [9.084, 4.742, 13.709], [8.556, 3.496, 16.246], [4.509, 0.491, 13.339], [0.45, 9.1, 14.702], [10.399, 3.765, 12.92], [3.815, 8.697, 14.414], [3.521, 6.831, 16.375], [9.9, 8.635, 18.203], [7.346, 2.124, 16.184], [2.936, 3.259, 14.418], [4.254, 6.801, 14.361], [0.71, 1.655, 9.872], [9.106, 5.099, 15.466], [2.043, 9.329, 17.378], [7.983, 0.62, 16.401], [4.468, 3.064, 13.276], [1.221, 10.032, 15.995], [9.83, 5.268, 18.331], [0.445, 6.615, 11.237], [2.079, 5.3, 18.153]]}, "structure_after_r2SCAN": {"cell_angstrom": [10.5, 10.5, 29.0], "elements": "O O O O Si O O Si O O O Si O O Si O O Si O O O O O O O O O O Si O Si O Si O O Si O Si O O O O Si O Si O O Si O O Si Si Si O O Si O O O O O Si Si O Si Si O Si Si Si O O O O O O O O O O O Hf Hf O Hf Hf O O O O O O O O O O O O O Hf O Hf O Hf O O O Hf O O O O Hf O O O O O Hf O Hf O Hf Hf Hf Hf Hf Hf Hf Hf O O O Hf Hf O O Hf O O O Hf O Hf O O O Sc O O O O V O O O V Sc Sc O V O O O V O Sc O", "tags": "101111010100111100110011010010011000100010010101010101110000000101001001112111112221212111222121222222121211122211112212112111112122122222221112111111111111111111111111", "positions_angstrom": [[2.112, 9.747, 12.606], [8.316, 8.392, 5.273], [5.733, 2.665, 14.406], [1.028, 4.677, 11.542], [3.339, 10.29, 13.559], [6.608, 6.02, 13.728], [6.318, 6.711, 5.094], [5.249, 2.246, 12.842], [1.421, 1.264, 5.348], [5.587, 8.187, 9.522], [6.534, 1.057, 5.773], [5.37, 5.598, 5.786], [3.612, 9.684, 9.921], [4.368, 5.751, 9.7], [8.603, 8.91, 11.392], [9.863, 2.489, 11.928], [9.181, 1.003, 5.414], [1.27, 0.757, 8.645], [7.853, 10.17, 12.047], [8.462, 1.278, 10.155], [0.269, 9.429, 5.549], [5.67, 9.144, 5.581], [8.078, 7.619, 12.196], [3.11, 7.618, 8.369], [2.613, 5.385, 7.389], [6.763, 5.928, 10.744], [7.86, 4.992, 7.95], [8.038, 2.604, 7.131], [5.418, 6.81, 10.361], [3.978, 0.631, 5.549], [2.709, 4.539, 6.005], [9.489, 6.109, 9.92], [2.435, 8.608, 9.482], [3.137, 3.019, 6.302], [5.168, 0.045, 7.846], [8.206, 8.943, 8.173], [1.276, 9.687, 9.103], [0.126, 0.5, 5.932], [1.202, 4.577, 5.412], [2.591, 0.856, 7.718], [2.479, 0.505, 14.823], [9.595, 8.329, 7.594], [6.825, 8.054, 5.855], [5.277, 7.285, 11.96], [2.78, 1.459, 6.217], [6.023, 0.207, 10.208], [8.992, 4.563, 5.611], [6.829, 6.581, 12.258], [10.44, 6.802, 5.62], [6.618, 1.968, 12.022], [10.389, 5.257, 6.093], [0.811, 8.829, 12.966], [3.793, 6.082, 8.23], [10.202, 8.945, 11.729], [9.416, 3.546, 9.538], [7.22, 0.805, 11.08], [3.939, 5.173, 5.117], [8.042, 10.459, 7.608], [7.034, 8.044, 7.484], [0.086, 0.824, 7.544], [4.993, 6.322, 7.186], [9.786, 8.22, 5.979], [7.77, 4.099, 6.601], [8.312, 8.893, 9.794], [9.235, 4.966, 8.82], [5.092, 9.759, 9.303], [6.305, 4.276, 5.942], [5.329, 0.082, 6.223], [9.762, 2.221, 10.312], [7.97, 1.132, 6.496], [10.423, 5.112, 7.728], [1.871, 7.608, 10.593], [1.539, 4.263, 19.155], [8.321, 7.182, 15.499], [5.436, 7.742, 23.131], [4.362, 7.735, 19.479], [6.866, 4.187, 19.387], [9.546, 11.136, 19.411], [2.892, 4.354, 15.647], [7.027, 5.983, 17.549], [8.199, 2.49, 21.368], [1.479, 9.487, 22.757], [4.065, 0.738, 21.658], [4.205, 9.535, 17.645], [9.313, 4.24, 21.658], [5.682, 5.984, 19.082], [5.477, 5.985, 21.175], [4.294, 4.199, 19.492], [7.103, 9.41, 17.406], [6.846, 7.77, 19.288], [7.878, 7.736, 23.183], [2.626, 0.738, 23.181], [2.95, 5.988, 21.369], [1.733, 2.389, 17.524], [0.186, 7.74, 23.129], [6.547, 3.102, 17.144], [5.436, 4.238, 23.132], [0.229, 9.486, 21.172], [2.627, 4.238, 23.185], [1.478, 5.988, 22.757], [7.878, 0.737, 23.181], [6.731, 9.487, 22.758], [3.199, 5.895, 13.579], [1.479, 2.486, 22.757], [9.592, 4.276, 19.553], [0.227, 5.988, 21.171], [6.841, 0.901, 18.861], [0.388, 9.451, 19.077], [4.276, 5.927, 17.653], [2.95, 2.489, 21.368], [8.201, 9.487, 21.368], [8.198, 5.989, 21.367], [8.283, 4.36, 17.956], [4.21, 2.421, 17.584], [10.404, 0.965, 16.101], [1.587, 11.145, 19.331], [7.878, 4.239, 23.184], [5.477, 2.48, 21.175], [3.175, 7.652, 17.727], [0.226, 2.479, 21.173], [2.974, 4.178, 17.675], [4.356, 0.769, 19.549], [6.73, 2.486, 22.759], [5.734, 9.51, 18.985], [3.039, 0.787, 17.962], [0.483, 6.024, 19.029], [0.359, 2.488, 19.015], [8.232, 7.687, 17.779], [4.064, 4.239, 21.661], [5.606, 2.549, 19.078], [2.627, 7.737, 23.182], [5.478, 9.486, 21.174], [1.625, 7.832, 19.096], [9.315, 0.739, 21.656], [6.73, 5.988, 22.759], [2.95, 9.488, 21.368], [0.186, 4.24, 23.127], [4.065, 7.74, 21.658], [5.437, 0.739, 23.13], [0.186, 0.738, 23.129], [9.216, 2.539, 17.752], [8.443, 11.039, 17.589], [9.56, 7.764, 19.501], [9.315, 7.738, 21.656], [1.003, 3.527, 13.881], [0.892, 7.244, 13.232], [-0.139, 5.701, 15.217], [1.905, 6.163, 15.191], [9.223, 5.164, 13.002], [8.167, 4.203, 15.53], [4.217, 1.001, 12.928], [0.231, 9.458, 14.389], [10.489, 3.967, 12.637], [4.358, 9.121, 13.909], [3.265, 7.503, 15.684], [9.618, 9.34, 17.467], [7.03, 2.807, 15.561], [3.04, 3.988, 13.683], [4.622, 7.197, 14.073], [0.741, 1.681, 9.858], [8.802, 5.773, 14.772], [1.728, 9.717, 17.081], [7.791, 1.34, 15.675], [4.394, 3.483, 12.349], [0.987, 10.414, 15.629], [9.53, 5.97, 17.667], [0.368, 6.613, 11.233], [1.75, 6.053, 17.329]]}, "run_times": ["melt and quench of 2 cells with the learned potential PET-MAD, 64 runs (168 atoms): 1,994 to 5,073 s each on 4 vCPUs (AMD EPYC, Intel Xeon).", "r²SCAN relaxation, 128 runs (168 atoms): 128 to 999 s each on 16 vCPUs (AMD EPYC, Intel Xeon).", "HSE06 single point, 4 runs (168 atoms): 721 to 1,553 s each on 16 vCPUs (AMD EPYC, Intel Xeon)."]}